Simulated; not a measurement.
{"formula": "Sc3Ag4", "space_group": "I4/mmm", "property": "surface energy and work function", "of": {"face": "(1 0 1)", "termination": "half a plane of Sc, with Ag at 0.48 Å and Sc at 1.03 Å beneath it as cut"}, "method": {"name": "r²SCAN on a slab", "program": "dft", "known_error": "In our r²SCAN tests on four faces of Fe and Ni, work functions were 0.25 to 1.0 eV too low, and Fe's mean surface energy matched measurement; other magnets' are untested."}, "notes": ["The slab was started in the crystal's magnetic order, and no other was tried at the face.", "The surface stress is rough: in our test on one face of a metal, it went from 0.8 to 1.9 N/m with the mesh and the thickness.", "The moments are sizes, for each element's outermost atoms, however deep those lie. Each is within a sphere whose radius is about 0.4 of its atom's shortest bond, so a change in that bond at the face changes the value by that alone.", "The cut leaves half of one plane on each side, and a face that ends in a whole plane can have very different values.", "The cut breaks 23.0 Sc–Ag (2.89 to 3.00 Å), 12.8 Sc–Sc (3.22 to 3.53 Å) and 10.2 Ag–Ag (2.92 Å) bonds per nm², for the two new faces together.", "The slab is bare and stoichiometric. A learned potential (PET-OMat) chose its cut and starting positions, from which r²SCAN relaxed it. A reconstruction may have been missed, and no other thickness was tried.", "The remaining notes are on the crystal's structure and ground state.", "r²SCAN can give a metal moments that are too large, or that the real one lacks, and can choose the wrong order."], "structure": {"cell": {"a": 3.534, "c": 21.85}, "sites": [["Sc", "2a", 0, 0, 0], ["Sc", "4e", 0, 0, 0.2965], ["Ag", "4e", 0, 0, 0.1373], ["Ag", "4e", 0, 0, 0.4322]], "relaxed_in": "r²SCAN", "starting_structure": "a calculated one from the Alexandria database", "slab": {"atoms": 42, "thickness_A": 10.5, "surface_cell": {"a": 3.53, "b": 22.13, "gamma": 90.0}}}, "values": {"surface_energy_J_per_m2": 1.47, "work_function_eV": 3.44, "tensile_surface_stress_averaged_over_directions_N_per_m": 1.2, "outer_atoms_move_out_from_slab_middle_A": {"Sc": -0.16}, "moment_within_spheres_of_topmost_atoms_μB": {"Sc": 0.24}, "their_moment_within_spheres_in_the_crystal_μB": {"Sc": 0.0}}, "ground_state": {"method": "r²SCAN", "program": "dft", "energy_above_hull_meV_per_atom": 28, "magnetic_order": "antiferromagnetic"}, "notes_on_the_results": {"notes": ["Another cut of this face gives 1.47 J/m², as the mean of its two sides."]}, "run_times": {"this_property": ["The learned potential PET-OMat, first guess at the structure, which DFT may not use (14 atoms): 13 s on 4 vCPUs (Intel Xeon).", "The learned potential PET-OMat, screening and relaxations of candidate slabs, 3 runs (at most 96 atoms): from 25 s (1 face) to 2.0 min (12 faces) on 16 vCPUs (AMD EPYC), summing to 3.2 min.", "r²SCAN relaxation in a fixed cell, 4 runs (spin-polarised, cell with vacuum): from 39 s (14 atoms, 121 k-points, 4 steps) to 11 min (42 atoms, 22 k-points, 4 steps) on 16 vCPUs (Intel Xeon), summing to 24 min.", "r²SCAN single point, 7 runs (spin-polarised): from 70 s (14 atoms, 768 k-points) to 11 min (42 atoms, 48 k-points, cell with vacuum) on 16 vCPUs (Intel Xeon), summing to 33 min.", "Together these used 16 vCPU-hours.", "These runs were for 4 cuts of its faces together."]}}